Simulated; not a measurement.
{"formula": "RhSi3P3", "space_group": "P1", "property": "orbital make-up of the electronic states", "method": {"name": "r²SCAN, with Löwdin's projections of the states", "program": "our DFT code", "known_error": "In our tests on 61 crystals, our DFT code and VASP agreed within 0.05 eV on a centre and 1 point on a share nine times in ten, but another choice of orbitals often changes a share by 10 to 60% of itself, and typically moves a centre by 0.1 eV, or by 0.3 for an early metal's d and 0.7 for a metal's p."}, "notes": ["Our DFT code projects the states on free atoms' orbitals, made orthogonal by Löwdin's method, and our own script averages over energy, so counts and shares are approximate.", "A shell's centre is the mean energy of the middle 80% of its filled states, over all its element's atoms, and its marks are the means around their 10% and 90% points. Its count includes its share of the bonds, so a formally empty shell has one too.", "Energies are from the valence-band top, and states are counted down to −12 eV, or −17 for Si 3p and P 3p. A shell may have gaps between its marks, so its centre is a mean and needn't be a level. Weight in a distant band can pull a mark far out, and the centre too.", "The shares of the highest filled and the lowest empty state are means over any states that are degenerate with them. Those within 0.3 eV can differ, since a flatter band nearby can outweigh that state.", "The rest of the states lies in shells that aren't named, such as most elements' outer s, or in no orbital, as between the atoms. Most metals' empty p shells aren't projected on, so their neighbours' counts and shares take in part of that weight."], "caution": "The crystal's structure or ground state is in some doubt; see the notes after the results.", "values": {"filled_shells": {"Rh 4d": {"electrons_per_atom": 8.3, "centre_eV": -3.38, "lower_mark_eV": -5.7, "upper_mark_eV": -1.7}, "Si 3p": {"electrons_per_atom": 2.7, "centre_eV": -3.89, "lower_mark_eV": -10.1, "upper_mark_eV": -0.9}, "P 3p": {"electrons_per_atom": 3.4, "centre_eV": -4.7, "lower_mark_eV": -9.4, "upper_mark_eV": -1.6}}, "shares_within_0.3_eV_of_the_valence_band_top_percent": {"Si 3p": 58, "P 3p": 22, "Rh 4d": 5, "the rest": 15}, "shares_within_0.3_eV_of_the_conduction_band_bottom_percent": {"Rh 4d": 27, "Si 3p": 21, "P 3p": 21, "the rest": 31}, "shares_of_the_highest_filled_state_percent": {"Si 3p": 62, "P 3p": 21, "Rh 4d": 2, "the rest": 14}, "shares_of_the_lowest_empty_state_percent": {"Si 3p": 30, "P 3p": 21, "Rh 4d": 20, "the rest": 29}}, "structure": {"cell": {"a": 4.895, "b": 4.915, "c": 5.513, "alpha": 108.88, "beta": 108.25, "gamma": 94.96}, "sites": [["Rh", "1a", 0, 0, 0], ["Si", "1a", 0.4031, 0.4073, 0.134], ["Si", "1a", 0.5843, 0.5987, 0.8643], ["Si", "1a", 0.7112, 0.1564, 0.6594], ["P", "1a", 0.1497, 0.7062, 0.6484], ["P", "1a", 0.2917, 0.8369, 0.3525], ["P", "1a", 0.8386, 0.2897, 0.3452]], "relaxed_in": "r²SCAN", "starting_structure": "a calculated one from the Alexandria database"}, "ground_state": {"method": "r²SCAN", "program": "our DFT code", "energy_above_hull_meV_per_atom": 115, "magnetic_order": "none"}, "notes_on_the_results": {"notes": ["The remaining notes are on the crystal's structure and ground state.", "The crystal lies 115 meV per atom above another structure of this formula, one from our own calculations in space group Cm.", "At its size, the gap in r²SCAN is typically 20 to 40% too narrow, by our tests, and can be under half the real one."]}, "run_times": {"this_property": ["Our DFT code, r²SCAN single point with density of states (7 atoms, 294 k-points, 12×12×12 k-mesh for the density of states): 34 s on 16 vCPUs (AMD EPYC)."]}}